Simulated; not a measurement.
{"formula": "Mg2Co3O8", "space_group": "P-1", "property": "electronic permittivity and Born charges", "method": {"name": "HSE06 perturbation theory, with the ions held, on the structure from r²SCAN+U (U = 2.3 eV on Co), in its magnetic order", "program": "dft", "known_error": "In our tests of HSE06 on 15 magnetic insulators, beside four in which it gave no value or didn't finish, the electronic permittivity was typically 6% from the measured one, and no crystal's mean error was much over 10%, except in two compounds of Eu, whose values were 20 and 51% too high."}, "notes": ["The indices and the reflectance, at normal incidence, hold well below the gap and above the vibrations, and the polarisability is by Clausius and Mossotti's relation. A single permittivity is a mean over directions, and the single index and the reflectance follow from the mean electronic permittivity. The principal indices are listed lowest first, and the birefringence is their spread.", "Tensors have x along a and y in the plane of a and b, and a Born tensor is that of the atom at its site's listed position, with a row for each direction of the field. An element's sites are numbered in the structure's order.", "The structure's stability wasn't tested in HSE06.", "The remaining notes are on the crystal's structure and ground state.", "In our tests on oxides, the gap in r²SCAN with a U missed measured ones by 0.5 eV on average, and was about as often too wide as too narrow.", "r²SCAN+U can choose the wrong magnetic order, or give one to a crystal that really has none.", "With a U, an order of the d orbitals can distort a crystal far more than it really does."], "values": {"electronic_permittivity": 6.34, "refractive_index": 2.52, "principal_refractive_indices": [2.028, 2.601, 2.852], "birefringence": 0.824, "reflectance_below_the_gap": 0.186, "electronic_polarisability_Å3_per_formula_unit": 19.2, "electronic_permittivity_tensor": [[6.78, -0.16, 0.14], [-0.16, 8.04, -0.53], [0.14, -0.53, 4.19]], "born_charges_e": [{"site": "Mg", "mean": 2.44, "tensor": [[2.05, 0.02, -0.06], [-0.21, 1.94, -0.37], [0.03, -0.01, 3.34]]}, {"site": "Co1", "mean": 3.65, "tensor": [[5.17, -0.01, 2.03], [0.1, 4.3, 0.13], [0.79, -0.3, 1.46]]}, {"site": "Co2", "mean": 3.5, "tensor": [[3.75, -0.27, -0.86], [0.13, 5.37, -0.59], [-0.44, -0.48, 1.38]]}, {"site": "O1", "mean": -1.95, "tensor": [[-2.46, 0.65, -0.11], [0.72, -1.87, 0.72], [0.06, 0.5, -1.54]]}, {"site": "O2", "mean": -2.02, "tensor": [[-2.5, -0.61, 0.16], [-0.73, -1.95, -0.58], [0.28, -0.26, -1.61]]}, {"site": "O3", "mean": -1.93, "tensor": [[-2.2, 0.09, 0.38], [-0.06, -2.53, 0], [0.1, 0.09, -1.07]]}, {"site": "O4", "mean": -1.86, "tensor": [[-1.23, 0.13, -0.53], [0.1, -3.11, 0.75], [-0.43, 0.31, -1.24]]}]}, "structure": {"cell": {"a": 4.752, "b": 5.6, "c": 5.744, "alpha": 61.2, "beta": 72.34, "gamma": 89.64}, "sites": [["Mg", "2i", 0.1602, 0.7207, 0.5518], ["Co", "1a", 0, 0, 0], ["Co", "2i", 0.4954, 0.2587, 0.9977], ["O", "2i", 0.0975, 0.6644, 0.2201], ["O", "2i", 0.1007, 0.1161, 0.2225], ["O", "2i", 0.4147, 0.1, 0.79], ["O", "2i", 0.4356, 0.5967, 0.7877]], "relaxed_in": "r²SCAN+U (U = 2.3 eV on Co)", "starting_structure": "a calculated one from the Materials Project"}, "ground_state": {"method": "r²SCAN+U", "program": "dft", "energy_above_hull_meV_per_atom": 90, "magnetic_order": "antiferromagnetic"}, "notes_on_the_results": {"notes": ["The remaining notes are on the crystal's structure and ground state.", "The crystal's relaxation began in space group C2/m with 13 atoms in the primitive cell, and didn't keep that symmetry.", "Another structure of this formula, one from the Materials Project in space group P6_3mc, lies 12 meV per atom below the crystal."]}, "run_times": {"this_property": ["HSE06 single point (26 atoms, 18 k-points, spin-polarised): 9.8 min on 16 vCPUs (Intel Xeon).", "HSE06 DFPT permittivity and Born charges with their ground state (26 atoms, 18 k-points, further k-points of its own for the field's response, spin-polarised): 10 min on 32 vCPUs (Intel Xeon).", "Together these used 8.1 vCPU-hours."]}}